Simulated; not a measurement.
{"formula": "Y6O", "space_group": "Pnma", "property": "relaxed structure and formation energy", "method": {"name": "r²SCAN", "program": "dft", "known_error": "On alloys and other crystals with few anions or none in our tests, it missed measured formation enthalpies by 0.05 eV per atom and volumes by 1.5% on average. Its competing phases and elements may have used any of our builds. Put on one zero, their energies agreed within 0.13 meV per atom in nine of ten, but about one magnetic run in fifty ended in another state."}, "notes": ["A learned potential took the relaxation's first steps, and DFT finished it. No distortion of lower symmetry was looked for, except any that an order of spins or orbitals brings, so the crystal may be unstable against one.", "The hull is built from a list of measured and predicted phases of these elements, in the same method. Most of those were relaxed by a learned potential and then loosely by DFT, which in a few left the potential's cell as it was.", "In our tests the cohesive energies of 22 transition metals missed by 0.4 eV per atom on average, and a compound carries its elements' errors in proportion.", "The states at the Fermi level are averaged over about 0.1 eV.", "A label such as Y1 counts that element's sites, in the structure's order.", "The formation energy is relative to hcp Y (ferromagnetic in r²SCAN, unlike the real metal; the moments lower that metal by about 40 meV per Y atom) and O₂ molecules.", "Our list of phases has no other structure of this formula, so none was compared."], "caution": "Some of these results are doubtful; see the notes after them.", "structure": {"cell": {"a": 11.66, "b": 10.769, "c": 6.221}, "sites": [["Y", "4c", 0.0024, 0.25, 0.2279], ["Y", "4c", 0.2599, 0.25, 0.907], ["Y", "8d", -0.0001, 0.5916, 0.2517], ["Y", "8d", 0.2411, 0.5881, 0.9234], ["O", "4c", 0.3755, 0.25, 0.5873]], "relaxed_in": "r²SCAN", "before_relaxation": {"source": "a calculated one from the Alexandria database", "space_group": "Pnma", "cell": {"a": 11.511, "b": 10.777, "c": 6.218}, "sites": [["Y", "4c", 0.0003, 0.25, 0.232], ["Y", "4c", 0.2579, 0.25, 0.9115], ["Y", "8d", 0.0017, 0.5903, 0.2513], ["Y", "8d", 0.2448, 0.5882, 0.9249], ["O", "4c", 0.3756, 0.25, 0.5867]]}}, "values": {"formation_energy_eV_per_atom": -0.855, "energy_above_hull_meV_per_atom": 67, "cohesive_energy_eV_per_atom": 4.79, "band_gap_eV": 0.0, "states_at_fermi_level_per_eV_per_atom": 0.74, "unenhanced_sommerfeld_coefficient_mJ_per_K2_per_mol_of_atoms": 1.74, "density_g_per_cm3": 4.67, "volume_Å3_per_atom": 27.9, "magnetic_order": "antiferromagnetic", "kind_of_order_is_decided_in_this_method": true, "net_moment_μB_per_formula_unit": 0.0, "dimensions_of_bonding": 3, "is_polar": false, "nearest_neighbours_Å": {"Y–O": 2.4}, "neighbours": {"Y1": "1 O at 2.46 Å and 12 Y at 3.44 to 3.68 Å", "Y2": "1 O at 2.40 Å and 12 Y at 3.42 to 3.66 Å", "Y3": "1 O at 2.46 Å and 12 Y at 3.41 to 3.74 Å", "Y4": "1 O at 2.43 Å and 12 Y at 3.46 to 3.74 Å", "O": "6 Y (1 at 2.40, 2 at 2.43 and 3 at 2.46 Å) [OY₆ octahedron]"}, "lowest_mixture_of_other_formulas": [{"formula": "Y", "share_of_atoms": 0.762}, {"formula": "Y2O3", "space_group": "Ia-3", "share_of_atoms": 0.238, "formation_energy_eV_per_atom": -3.871, "structure_is_from": "the Materials Project"}], "energy_above_that_mixture_meV_per_atom": 67}, "notes_on_the_results": {"notes": ["Only some starts reach its moments, and DFT often gives such a metal moments that the real one lacks, so this one's may not be real."]}, "run_times": {"relaxation_and_ground_state": ["The learned potential PET-MAD, first guess at the structure, which DFT may not use (28 atoms): 17 s on 4 vCPUs (AMD EPYC).", "r²SCAN single point, 3 runs (28 atoms): from 56 s (128 k-points) to 5.5 min (16 k-points, spin-polarised) on 4 vCPUs (AMD EPYC), summing to 11 min.", "r²SCAN relaxation (28 atoms, 54 k-points, spin-polarised, 6 steps): 7 s on one H100 GPU.", "r²SCAN relaxation (28 atoms, 54 k-points, 6 steps): 19 s on 16 vCPUs (AMD EPYC).", "r²SCAN single point, 22 runs: from 12 s (28 atoms, 60 k-points, light settings) to 4.0 min (56 atoms, 36 k-points, spin-polarised, light settings) on 16 vCPUs (AMD EPYC), summing to 32 min.", "r²SCAN relaxation (28 atoms, 54 k-points, spin-polarised, 5 steps): 3.2 min on 16 vCPUs (AMD EPYC).", "r²SCAN single point with band energies (28 atoms, 128 k-points, bands at 90 k-points, spin-polarised): 4.4 min on 16 vCPUs (AMD EPYC).", "Together these used 11 vCPU-hours and 7 s of an H100."]}}